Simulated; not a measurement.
{"what": "The least recoil energy that knocks HfF off a surface, as in sputtering and in the ion step of plasma atomic layer etching", "surface": "bare amorphous HfO₂, then modified (O replaced by 2 F: 3 in the cell, or 2.5 per nm²)", "kick": "It's given to the group HfF, led by its Hf, along the outward normal. All its atoms get the same velocity, whereas a real collision usually hits one. Of a recoil of the Hf alone, only 90% would be the motion of the group as a whole, so its threshold could be quite different.", "series": "Other records change the material, its ending, the modifier, its coverage, the kicked atoms or the angle.", "method": "Born–Oppenheimer molecular dynamics in plane-wave PAW DFT, with r²SCAN in VASP, a cutoff of 400 eV and no dipole correction. It has Γ alone, Gaussian smearing of 0.08 eV, whose free energy it follows, and the PAW files F, H, Hf_pv and O.", "search": "The kicked atoms are given one common velocity, and the rest start still, at 0 K. Velocity Verlet moves them on VASP's forces, with no thermostat and a time step that keeps each move under about 0.1 Å. As bonds stretch, the electrons are solved again from spin-polarised starts, and a lower state is taken. A trial near the threshold then goes back to about where that state became the lower. The energy that it still gains is added to the outward motion of the kicked atoms and their ligands. A trial ends once the leading atom has turned back, or has come clear, with whatever it carries, by 2.5 Å more than the covalent radii's sum and at least 4 Å, or by 0.8 Å less once it's over the whole slab and pulled by under 0.2 eV/Å. One that does neither in 1.6 ps or 700 steps, or that nears the slab's next image, counts as not leaving. One that is clear counts as leaving if it has energy to spare. That is its kinetic energy along the normal, less the binding that remains and the numerical drift of the total energy, of which a hot molecule, or one with atoms that weren't kicked, is charged only its rise's share. The binding comes from the slab and the fragment calculated apart, each neutral and as it stands. Kicks are tried until one that takes it off and one that doesn't lie within 6%. That assumes that a stronger kick never does less, which can fail where the atom runs into others or can take them with it. Where that seemed likely, a weaker kick was tried too.", "limits": "This is one site and one direction, and counts only the first flight. What leaves is taken to be neutral, and the electrons stay in their lowest state that was found. Their total spin is free to change, which a real flight may be too quick for, and would then cost more. There are no vibrations, which would spread the threshold, and no spin–orbit coupling, which would lower it for a heavy open-shell atom. It isn't the ion energy at which sputtering begins, since an ion passes on only part of its energy, and that has to be turned outwards.", "check_against_measurements": "Three thresholds in r²SCAN were checked against electron-beam damage. A threshold's largest part is the energy to free an atom, which was checked by 24 elements' cohesive energies, without zero-point or spin–orbit terms. In r²SCAN those are a mean of 0.36 eV (6%) off, and the differences between elements 0.51 eV (25%), of which 94% have the right sign. The three thresholds meet the marks that were set beforehand, and those differences miss theirs, of 20%. Neither check has a surface of this sort, so it's unchecked.", "slab": "Hf₂₈F₆H₆O₅₆, over 119 Å². The slab was cut from a glass that the learned potential PET-MAD-S 1.6 quenched from the melt, and that r²SCAN+rVV10 relaxed to zero stress. Its lower part is held, and carries three split water molecules. That potential placed the water, and annealed the slab, and r²SCAN+rVV10 then chose among several forms. Of the surface before its modification: This is one patch of 1.2 nm² of one glass, whose sites differ from each other and from other patches'. The modified layer is the lowest, in r²SCAN+rVV10 in our DFT code, of those that learned potentials proposed after 6,111 trial structures. A plasma leaves a layer that is less ordered, and often thicker. Its lattice is r²SCAN+rVV10's, from our DFT code. Its free atoms were relaxed in r²SCAN in VASP, to a largest force of 0.04 eV/Å.", "threshold_in_r²SCAN": {"eV": 16.6, "between_eV": [16.4, 17.18], "found": "where the spare energy vanishes, by interpolation", "the_Hf_leaves_just_above_it_as": "HfF₃O"}, "doubts": ["Some of these results are doubtful; see the notes after them."], "the_kicked_atoms": {"about": "In r²SCAN, before the kick. Bonds are judged by distance, up to 1.25 times the covalent radii's sum, but none is counted between a compound's cations, and only one for an H on a non-metal. Bader's charges scatter by about 0.1 e between like atoms.", "kicked_mass_Da": 197.5, "depth_of_the_Hf_under_the_highest_atom_Å": 1.83, "bonds_to_the_rest_Å": {"Hf–O": [1.94, 1.98], "Hf–F": [2.05, 2.15]}, "bonds_within_the_group_Å": {"Hf–F": [1.9]}, "Bader_charges_e": {"the_kicked_Hf": 2.66, "the_whole_group": 1.97, "mean_of_the_atoms_that_hold_it": {"F": -0.75, "O": -1.27}}, "the_slab's_gap_on_these_k_points_eV": 4.36}, "frozen_removal_energy": {"about": "The energy to take the kicked atoms far away with every atom frozen, theirs and the slab's, as single points on the r²SCAN structure. The slab and the free atoms are each neutral, and each the lowest that a few starting spins led to. The other methods start from r²SCAN's electronic states, and only rVV10 has long-range dispersion. Nothing relaxes, so it's more than a desorption energy.", "eV": {"r²SCAN": 19.51, "r²SCAN+rVV10": 19.78, "PBEsol": 19.34, "RPBE": 17.45, "HSE06": 19.74}, "the_methods": "agree that it costs energy", "spread_eV": 2.32, "spread_%_of_r²SCAN's": 11.9, "moments_in_r²SCAN_μB": {"free HfF": 1, "the slab that is left": 3.0}}, "trials_in_r²SCAN": [{"kick_eV": 16.4, "outcome": "HfF₃O comes clear, but would fall back", "after_fs": 219, "steps_calculated": 85, "highest_rise_of_the_group's_centre_Å": 4.28, "binding_that_remains_eV": 2.41, "spare_eV": -0.45, "drift_of_the_total_energy_%_of_the_kick": 3.7}, {"kick_eV": 17.18, "outcome": "HfF₃O leaves", "after_fs": 202, "steps_calculated": 80, "highest_rise_of_the_group's_centre_Å": 4.34, "kinetic_energy_along_the_normal_eV": 3.06, "binding_that_remains_eV": 1.72, "spare_eV": 1.04, "drift_of_the_total_energy_%_of_the_kick": 2.9}, {"kick_eV": 17.42, "outcome": "HfF₃O leaves", "after_fs": 198, "steps_calculated": 79, "highest_rise_of_the_group's_centre_Å": 4.37, "binding_that_remains_eV": 1.49, "spare_eV": 1.5, "drift_of_the_total_energy_%_of_the_kick": 3.0}, {"kick_eV": 27.61, "outcome": "HfF₃O leaves", "after_fs": 115, "steps_calculated": 67, "highest_rise_of_the_group's_centre_Å": 4.04, "kinetic_energy_along_the_normal_eV": 12.54, "binding_that_remains_eV": 1.53, "spare_eV": 10.75, "gained_by_changes_of_spin_state_eV": 0.04, "drift_of_the_total_energy_%_of_the_kick": 1.4}], "the_slowest_flight_that_left": {"about": "In r²SCAN, after the kick of 17.18 eV. The rise, the kinetic energy and the pull are along the normal, for the centre of mass of the kicked atoms with any ligands that hung on them, less any that have broken away. Their moment is that within the PAW spheres, which hold only part of it.", "columns": ["fs", "rise_Å", "kinetic_energy_eV", "the_cell's_potential_energy_eV", "pull_back_eV_per_Å", "moment_μB"], "rows": [[14.13, 0.57, 15.01, 1.88, 6.79, 0.0], [28.4, 1.07, 10.82, 4.88, 9.36, 0.0], [44.56, 1.54, 6.49, 7.12, 8.44, 0.0], [66.74, 2.02, 4.07, 7.84, 1.47, 0.0], [92.2, 2.51, 3.42, 9.59, 0.56, 0.0], [120.94, 3.05, 3.91, 10.25, -0.03, 0.0], [144.86, 3.51, 3.25, 10.05, 3.05, 0.0], [177.14, 4.02, 2.16, 11.12, 2.12, 0.0]], "hardest_pull_eV_per_Å": 9.59, "at_a_rise_of_Å": 1.23, "as_HfF₃O_comes_clear": {"angle_from_the_normal_deg": 18, "kinetic_energy_of_its_sideways_motion_eV": 0.31, "kinetic_energy_of_its_rotation_and_vibration_eV": 2.05, "kinetic_energy_of_the_slab_eV": 1.18, "largest_move_of_an_atom_of_the_slab_Å": 0.48}}, "tests_of_the_method": {"The frozen removal energy in r²SCAN on a shifted 2×2 mesh": {"eV": 19.51, "difference_eV": 0.0, "difference_%": 0.0}}, "structure": {"about": "In Å, with atoms counted from 0.", "cell": [[11.045, 0.0, 0.0], [-0.301, 10.819, 0.0], [0.0, 0.0, 26.7]], "symbols": ["O", "O", "O", "Hf", "Hf", "O", "O", "O", "Hf", "O", "Hf", "Hf", "O", "O", "O", "O", "O", "Hf", "O", "Hf", "Hf", "O", "O", "O", "O", "O", "O", "Hf", "O", "O", "Hf", "O", "Hf", "Hf", "O", "Hf", "O", "O", "O", "Hf", "O", "H", "H", "O", "H", "H", "O", "H", "H", "O", "Hf", "O", "O", "O", "O", "O", "Hf", "Hf", "O", "O", "Hf", "O", "O", "Hf", "O", "O", "O", "O", "Hf", "O", "Hf", "O", "Hf", "O", "O", "O", "O", "Hf", "O", "Hf", "Hf", "Hf", "O", "O", "O", "Hf", "Hf", "O", "O", "O", "F", "F", "F", "F", "F", "F"], "positions": [[4.261, 1.958, 4.916], [9.528, 8.735, 4.066], [10.165, 4.413, 4.75], [1.026, 4.792, 4.981], [-0.088, 9.996, 4.558], [4.146, 7.474, 2.655], [6.901, 8.256, 4.61], [1.971, 3.436, 3.627], [3.057, 7.979, 4.209], [5.046, 4.194, 6.951], [2.333, 1.742, 4.914], [5.618, 2.347, 6.356], [9.872, 0.572, 5.287], [7.57, 2.533, 5.751], [1.544, 9.102, 3.87], [0.983, 5.385, 6.872], [2.018, 6.307, 4.3], [8.725, 8.243, 5.782], [9.403, 6.454, 6.39], [8.717, 4.309, 6.109], [5.617, 9.168, 6.042], [10.53, 9.066, 6.431], [4.279, 2.08, 8.061], [5.564, 0.263, 6.567], [1.72, 0.124, 5.932], [3.958, 7.954, 6.117], [6.887, 7.56, 6.973], [8.797, 1.012, 6.78], [7.66, 9.826, 6.836], [9.74, 2.813, 7.216], [-0.152, 6.857, 7.828], [7.726, 4.499, 7.956], [0.732, 10.249, 7.7], [0.517, 3.438, 7.92], [1.548, 3.061, 6.13], [6.206, 5.764, 7.69], [1.466, 8.172, 7.661], [6.846, 1.814, 8.203], [5.192, 9.052, 8.168], [3.387, 7.977, 8.179], [6.962, 5.309, 5.578], [6.879, 6.044, 4.958], [6.892, 8.544, 3.691], [1.034, 0.885, 3.479], [0.503, 1.544, 3.021], [2.618, 3.776, 3.006], [4.565, 9.685, 4.312], [4.377, 10.627, 4.22], [3.936, 6.808, 2.0], [4.178, 6.146, 8.344], [4.049, 3.958, 8.805], [9.397, 8.095, 8.837], [9.943, 0.193, 8.266], [10.317, 5.045, 8.627], [5.794, 4.369, 9.61], [2.76, 10.192, 8.589], [5.168, 0.325, 8.645], [7.378, 8.702, 8.742], [0.962, 1.496, 8.355], [3.822, 2.729, 10.546], [7.403, 3.173, 9.598], [-0.04, 3.142, 10.26], [0.423, 6.85, 9.932], [4.49, 5.273, 12.886], [6.767, 6.869, 9.401], [0.414, 9.902, 9.727], [4.448, 0.103, 10.543], [6.7, 10.452, 9.503], [10.741, 1.063, 9.997], [8.319, 4.722, 10.783], [10.312, 5.133, 10.61], [8.809, 1.764, 10.331], [2.225, 10.116, 10.746], [2.059, 4.048, 9.167], [6.414, 1.885, 10.937], [7.843, 8.671, 10.91], [3.002, 8.091, 10.233], [10.141, 8.605, 10.775], [6.106, 6.271, 12.518], [7.505, 6.596, 11.213], [7.503, 11.032, 11.165], [4.669, 1.597, 11.888], [1.546, 1.185, 11.034], [9.521, 10.501, 11.343], [0.869, 5.019, 11.831], [1.928, 3.306, 11.1], [1.937, 6.846, 11.383], [9.512, 6.822, 11.621], [0.982, 8.614, 11.841], [3.308, 5.176, 11.298], [3.062, 10.89, 12.637], [2.943, 2.794, 12.86], [4.062, 5.027, 14.721], [6.179, 11.005, 12.715], [3.18, 6.963, 13.06], [5.368, 3.419, 12.853]], "held_atoms": [0, 1, 2, 3, 4, 5, 6, 7, 8, 9, 10, 11, 12, 13, 14, 15, 16, 17, 18, 19, 20, 21, 22, 23, 24, 25, 26, 27, 28, 29, 30, 31, 32, 33, 34, 35, 36, 37, 38, 39, 40, 41, 42, 43, 44, 45, 46, 47, 48], "kicked_atoms": [63, 92], "direction_of_the_kick": [0, 0, 1], "moves_of_over_0.2_Å_by_the_end_of_the_trial_at_17.18_eV": {"O 61": [0.05, -0.02, 0.21], "Hf 63": [0.58, 0.32, 4.41], "O 69": [-0.18, 0.04, 0.09], "Hf 70": [-0.14, -0.13, 0.1], "O 74": [-0.01, 0.07, 0.19], "O 75": [-0.36, -0.02, 0.21], "O 78": [-1.04, -0.93, 2.95], "O 84": [-0.17, 0.16, 0.07], "Hf 85": [0.08, 0.23, 0.14], "Hf 86": [-0.26, 0.04, -0.13], "O 89": [-0.32, 0.14, -0.14], "F 91": [0.47, 0.02, -0.06], "F 92": [2.54, 1.07, 3.68], "F 93": [-0.25, -0.06, -0.02], "F 94": [0.43, -0.07, 4.63], "F 95": [-0.64, 0.34, 4.99]}}, "notes_on_the_results": {"doubts": ["At 17.18 eV, HfF₃O came clear with no moment, though it has an odd number of electrons when neutral. So it's probably an ion there, and the binding that remains, 1.72 eV (10% of the kick), includes the cost of making it neutral. As an ion, it may leave after a weaker kick."]}, "run_times": ["r²SCAN relaxation in VASP (96 atoms): 807 s on 16 vCPUs (Intel Xeon).", "single point in VASP (r²SCAN), 8 runs (91 to 96 atoms): 136 to 3,317 s each on 16 vCPUs (AMD EPYC, Intel Xeon).", "single points of a free atom or molecule in VASP, in several spin states (r²SCAN), 5 runs (2 to 5 atoms): 125 to 1,037 s each on 16 vCPUs (AMD EPYC, Intel Xeon).", "a leg of a r²SCAN trajectory in VASP, 11 runs (96 atoms): 1,071 to 5,049 s each on 16 vCPUs (AMD EPYC, Intel Xeon).", "single points in VASP (r²SCAN, r²SCAN+rVV10, PBEsol, RPBE), 2 runs (94 to 96 atoms): 314 to 1,839 s each on 16 vCPUs (AMD EPYC, Intel Xeon).", "single points of a free atom or molecule in VASP, in several spin states (r²SCAN, r²SCAN+rVV10, PBEsol, RPBE) (2 atoms): 226 s on 16 vCPUs (AMD EPYC).", "r²SCAN single point in VASP, with Bader's charges by critic2 (96 atoms): 147 s on 16 vCPUs (AMD EPYC).", "single points in VASP (r²SCAN, HSE06), 2 runs (94 to 96 atoms): 936 to 3,955 s each on 16 vCPUs (AMD EPYC).", "single points of a free atom or molecule in VASP, in several spin states (r²SCAN, HSE06) (2 atoms): 191 s on 16 vCPUs (AMD EPYC)."]}